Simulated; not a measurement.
{"conductor": "CuAl2 (θ phase)", "boundary": "(101)[010] symmetric tilt boundary", "disorientation_deg": 77, "guest": "Ru in place of Cu", "series": ["The resistance that guests add to the (101)[010] symmetric tilt boundary of CuAl2 (θ phase)", "The resistance that Ru adds to conductors' grain boundaries"], "method": "Landauer transmission at zero bias between two semi-infinite perfect crystals, from plane-wave PAW DFT in our DFT code, in r²SCAN, PBEsol and LAK (the meta-GGA of Lebeda, Aschebrock and Kümmel), all on one structure. The junction's potential comes from a slab of 81 atoms, with about 15 Å or more of each crystal, k-points that span 38 Å or more, a Gaussian smearing of 0.1 eV and no search for lower electronic states. Each crystal's potential comes from a bulk run of its own. The plane waves fade out smoothly around 450 eV in r²SCAN, 360 eV in PBEsol and 570 eV in LAK. The conductance per area, G, is averaged over the electrons' energies at 300 K, with the atoms at rest, and is summed over 1,613 inequivalent k-points in r²SCAN, which the program refined. With G₁ and G₂ the perfect crystals' ballistic conductances, the specific resistance is 1/G − (1/G₁ + 1/G₂)/2, a formula that takes the arriving electrons' directions to be randomised. 1 fΩ m² is 10⁻¹⁵ Ω m². Those sizes and methods are of the cell with 4.34 guests per nm². The clean boundary has the same cutoffs, in its own repeat.", "structure_found_by": "The clean boundary is flat, ordered and at 0 K. 2,770 trials on interatomic potentials, ranked by the learned potential PET-MAD, proposed its forms, at the crystal's own composition. r²SCAN relaxed the best in a periodic bicrystal, whose boundaries are about 13 Å apart, and this is the lowest that ended soundly, or the simplest that ties with it. It was then set between two perfect crystals at r²SCAN's lattice, which were held at the offset of that bicrystal's grains, and r²SCAN relaxed the 21 Å between them again, in a slab with about 7 Å or more of each. At 1.08 guests per nm², a learned potential proposed the guest's sites, r²SCAN relaxed 2 of them, and the lowest sound one was taken. Each denser cell starts from that site in a smaller repeat, with no new search, so it needn't be the lowest form at its coverage, and whether it would form wasn't calculated. Every cell was relaxed as a bicrystal with guests at one of its two boundaries, whose grains could part and slide, and then between perfect crystals as the clean one was. The guests are an ordered array, and not a random one. The dilute guest had no moment over 0.1 μB, so no cell has spin.", "tests": "On 15 ordered grain boundaries in 11 conductors, 25 Å of each crystal in the slab changed the resistance by at most 0.5%. Relaxing a region about 10 Å thicker around each of those boundaries changed its resistance by at most 2%. As a second code, SIESTA with TBtrans repeated 200 of our smaller ordered boundaries in PBEsol, on the same structures and by the same formula. Of those, 95 had a guest, and 183 were drawn at random. It gave no result on 2 more. Our DFT code's whole resistance differed from SIESTA's by a median 1.3%, and by at most 20%. In seven null tests, in which the guest was the host's own atom in a shaken supercell, the resistance came within 1.5% of the clean boundary's, and our margin for a real change is twice that. Without the refined run, what the guests add in the main method moved by a median 0.2% of the clean boundary's resistance, and by at most 3%, in 51 cells of 19 cases. A null test at copper's coherent twin was then 3.6% off, so without that run the margin is 7% at a boundary that reflects under a tenth.", "lab_check": "We found no usable measurement of what a known amount of an impurity adds to a boundary's resistance. On elemental metals' clean boundaries this method missed its lab check, as in earlier studies, since real polycrystals resisted up to several times as much.", "the_dilute_site": {"about": "In r²SCAN, PBEsol and RPBE, on r²SCAN's structures, scaled to each method's lattice, at a fixed length and at 0 K. A negative energy favours the boundary over the guest's lowest such site in the bulk. In 20 tests, twice the area moved such an energy by about 0.04 eV on average (3 to 6% of the mean size), and by 0.2 eV at most. The lab check above isn't of these energies.", "sort": "in place of Cu", "distance_from_the_boundary's_plane_A": 1.97, "segregation_energy_eV": {"r²SCAN": -0.27, "PBEsol": -0.25, "RPBE": -0.25}}, "by_coverage": [{"guests_per_nm2": 1.08, "guests'_spacing_along_their_rows_and_between_those_A": [9.8, 9.5], "doubts": ["Some of these results are doubtful; see the notes after them."], "results": {"r²SCAN": {"specific_resistance_fOhm_m2": 0.764, "conductance_per_fOhm_m2": 0.5593, "perfect_crystal's_ballistic_conductance_per_fOhm_m2": 0.976, "percent_of_channels_reflected": 42.7, "program's_estimate_of_the_k_sum's_error_in_the_conductance_percent": 0.8}, "PBEsol": {"specific_resistance_fOhm_m2": 0.715, "conductance_per_fOhm_m2": 0.5869, "perfect_crystal's_ballistic_conductance_per_fOhm_m2": 1.01, "percent_of_channels_reflected": 42.0, "program's_estimate_of_the_k_sum's_error_in_the_conductance_percent": 0.7}, "LAK": {"specific_resistance_fOhm_m2": 0.78, "conductance_per_fOhm_m2": 0.548, "perfect_crystal's_ballistic_conductance_per_fOhm_m2": 0.957, "percent_of_channels_reflected": 42.7, "program's_estimate_of_the_k_sum's_error_in_the_conductance_percent": 0.8}}, "clean_boundary's_specific_resistance_fOhm_m2": {"r²SCAN": 0.669, "PBEsol": 0.637, "LAK": 0.677}, "added_resistance_fOhm_m2": {"r²SCAN": 0.095, "PBEsol": 0.077, "LAK": 0.103}, "added_as_percent_of_the_clean": {"r²SCAN": 14, "PBEsol": 12, "LAK": 15}, "agreement": "All 3 methods with a value have it raise the resistance, by 12% to 15%.", "in_r²SCAN": {"guest's_neighbours_within_1.25_times_its_shortest_bonds_A": {"Al": [2.41, 2.51, 2.52, 2.53, 2.53, 2.56, 2.57, 2.6], "Cu": [2.5, 2.63]}, "widening_over_the_clean_boundary_A": 0.05, "grains'_slide_from_the_start_A": 0.01, "largest_change_in_a_distance_under_3.5_A_from_the_start_A": 0.02, "guest's_Bader_charge_e": "left out, as the program doubted its basins"}, "notes_on_the_results": {"doubts": ["In r²SCAN and PBEsol and LAK this cell or the clean one lacks the second, refined self-consistent run, so their difference is less sure."]}}, {"guests_per_nm2": 4.34, "guests'_spacing_along_their_rows_and_between_those_A": [4.9, 4.7], "doubts": ["Some of these results are doubtful; see the notes after them."], "results": {"r²SCAN": {"specific_resistance_fOhm_m2": 1.46, "conductance_per_fOhm_m2": 0.4023, "perfect_crystal's_ballistic_conductance_per_fOhm_m2": 0.978, "percent_of_channels_reflected": 58.8, "program's_estimate_of_the_k_sum's_error_in_the_conductance_percent": 0.8}, "PBEsol": {"specific_resistance_fOhm_m2": 1.34, "conductance_per_fOhm_m2": 0.429, "perfect_crystal's_ballistic_conductance_per_fOhm_m2": 1.01, "percent_of_channels_reflected": 57.5, "program's_estimate_of_the_k_sum's_error_in_the_conductance_percent": 0.8}, "LAK": {"specific_resistance_fOhm_m2": 1.5, "conductance_per_fOhm_m2": 0.3927, "perfect_crystal's_ballistic_conductance_per_fOhm_m2": 0.958, "percent_of_channels_reflected": 59.0, "program's_estimate_of_the_k_sum's_error_in_the_conductance_percent": 0.7}}, "clean_boundary's_specific_resistance_fOhm_m2": {"r²SCAN": 0.669, "PBEsol": 0.637, "LAK": 0.677}, "added_resistance_fOhm_m2": {"r²SCAN": 0.794, "PBEsol": 0.704, "LAK": 0.826}, "added_as_percent_of_the_clean": {"r²SCAN": 119, "PBEsol": 110, "LAK": 122}, "agreement": "All 3 methods with a value have it raise the resistance, by 110% to 122%.", "in_r²SCAN": {"guest's_neighbours_within_1.25_times_its_shortest_bonds_A": {"Al": [2.43, 2.5, 2.51, 2.52, 2.55, 2.57, 2.57, 2.73], "Cu": [2.57, 2.71]}, "widening_over_the_clean_boundary_A": 0.25, "grains'_slide_from_the_start_A": 0.11, "largest_change_in_a_distance_under_3.5_A_from_the_start_A": 0.35, "guest's_Bader_charge_e": -4.19}, "notes_on_the_results": {"doubts": ["In r²SCAN and PBEsol and LAK this cell or the clean one lacks the second, refined self-consistent run, so their difference is less sure."]}}], "the_boundary": {"about": "In r²SCAN, for the clean boundary in the periodic bicrystal. A bond joins unlike atoms within 3.2 Å. An atom is disturbed if its neighbours lie, as a root mean square, over a tenth of the shortest bond from their places in either grain. So small an energy is sensitive to the k-points. ", "lattice_constants_A": [6.001, 6.001, 4.8], "energy_J_m2": 0.232, "excess_volume_A3_per_A2": 0.16, "repeat's_area_A2": 23.1, "the_boundary's_plane_is": "a mirror", "disturbed_atoms_per_nm2": 13.0, "net_bonds_missing_per_nm2": 0.0, "shortest_distances_A": {"bicrystal": {"Al–Al": 2.66, "Al–Cu": 2.4, "Cu–Cu": 2.41}, "bulk": {"Al–Al": 2.7, "Al–Cu": 2.56, "Cu–Cu": 2.4}}}, "structure_at_4.34_guests_per_nm2": {"guest's_place_among_the_atoms_between_counted_from_0": 13, "repeat_in_the_plane_A": [[3.0007, 3.8423, 0.0], [-3.0007, 3.8423, 0.0]], "lower_crystal": {"fills_the_heights_below_A": 2.881, "vectors_A": [[3.0007, 3.8423, 0.0], [-3.0007, 3.8423, 0.0], [0.0, 2.9978, 3.7484]], "atoms_A": [["Cu", 3.011, 5.409, 3.818], ["Cu", 3.011, 6.908, 5.692], ["Al", 6.967, 3.913, 3.478], ["Al", 2.055, 4.561, 6.032], ["Al", 3.966, 3.062, 4.158], ["Al", 5.056, 5.412, 5.352]]}, "atoms_between_A": [["Al", 0.971, 3.911, 3.467], ["Cu", 0.016, 1.569, 3.797], ["Al", -2.023, 3.065, 4.167], ["Al", -0.924, 5.392, 5.329], ["Cu", 0.04, 3.047, 5.685], ["Al", 2.091, 4.534, 6.013], ["Al", -2.003, 3.023, 7.186], ["Cu", 0.048, 4.528, 7.558], ["Al", 0.971, 2.161, 7.869], ["Al", 2.07, 4.496, 9.169], ["Cu", 0.039, 6.003, 9.384], ["Al", -0.978, 3.677, 9.745], ["Al", 1.075, 2.173, 10.995], ["Ru", -2.95, 3.758, 11.398], ["Al", 1.172, 5.403, 11.77], ["Al", 1.97, 2.988, 13.436], ["Al", -1.177, 3.783, 13.467], ["Cu", -0.048, 1.554, 13.559], ["Al", 0.859, 5.25, 15.038], ["Cu", 2.999, 3.814, 15.486], ["Al", 0.923, 2.274, 15.814], ["Al", -0.962, 3.776, 16.993], ["Cu", -0.012, 6.125, 17.324], ["Al", 2.031, 4.642, 17.675], ["Al", 0.945, 2.296, 18.881], ["Cu", -0.016, 4.641, 19.204], ["Al", -2.059, 3.145, 19.545], ["Al", 2.028, 4.644, 20.731], ["Cu", -0.021, 3.152, 21.082], ["Al", -0.984, 5.495, 21.417], ["Al", -2.079, 3.157, 22.596], ["Cu", -0.037, 1.657, 22.952], ["Al", 0.922, 4.002, 23.291]], "upper_crystal": {"fills_the_heights_above_A": 23.88, "vectors_A": [[-3.0007, -3.8423, 0.0], [3.0007, -3.8423, 0.0], [0.0, -2.9978, 3.7484]], "atoms_A": [["Cu", 5.961, 3.157, 21.068], ["Cu", 5.961, 1.658, 22.943], ["Al", 2.005, 4.653, 20.728], ["Al", 6.917, 4.005, 23.283], ["Al", 5.006, 5.504, 21.409], ["Al", 3.916, 3.154, 22.602]]}}, "run_times": ["r²SCAN relaxation between two leads, in our DFT code (57 atoms): 10 s on one H200.", "r²SCAN relaxation of a bicrystal and its third vector, in our DFT code (168 atoms): 69 s on 32 vCPUs (AMD EPYC).", "r²SCAN relaxation of a bicrystal and its third vector, in our DFT code (168 atoms): 11 s on one H200.", "r²SCAN relaxation between two leads, in our DFT code, 2 runs (57 to 228 atoms): 58 to 170 s each on 32 vCPUs (AMD EPYC).", "r²SCAN transmission in our DFT code, 2 runs (81 to 324 atoms): 73 to 394 s each on one H100.", "PBEsol transmission in our DFT code, 2 runs (81 to 324 atoms): 60 to 335 s each on one H100.", "LAK transmission in our DFT code, 2 runs (81 to 324 atoms): 92 to 549 s each on one H100.", "r²SCAN transmission in our DFT code (81 atoms): 820 s on 32 vCPUs (Intel Xeon).", "PBEsol transmission in our DFT code (81 atoms): 2,052 s on 32 vCPUs (Intel Xeon).", "LAK transmission in our DFT code (81 atoms): 1,171 s on 32 vCPUs (AMD EPYC).", "r²SCAN relaxation of a bicrystal and its third vector, in our DFT code, 2 runs (42 atoms): 17 to 140 s each on 16 vCPUs (AMD EPYC, Intel Xeon)."]}